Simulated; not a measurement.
{"formula": "Mn2TiS6", "space_group": "C2/m", "property": "effective masses", "method": {"name": "r²SCAN+rVV10 without spin–orbit coupling or phonons, as the bare bands' conductivity masses, averaged over each edge's carriers at 300 K", "program": "The DFT code and BoltzTraP2 26.3.1", "known_error": "We have no test on magnets, whose masses depend strongly on the functional."}, "notes": ["A carrier's mass is the harmonic mean over directions.", "The distance to the next band is the least at one k-point, among the states within 0.1 eV of the edge.", "The moments are held in their order, which a real crystal may have lost at 300 K. Another order, even of nearly the same energy, can halve or double a heavy mass.", "The remaining notes are on the crystal's structure and ground state.", "r²SCAN+rVV10 can choose the wrong magnetic order, or give one to a crystal that really has none."], "caution": "Some of these results are doubtful; see the notes after them.", "values": {"electron_mass_mₑ": 0.7, "electron_masses_by_direction_mₑ": {"along b": 0.3, "along c": 1.0, "normal to the bc plane": 47}, "electron_mass_within_layers_mₑ": 0.55, "electron_density_of_states_mass_mₑ": 1.3, "effective_density_of_conduction_states_at_300_K_per_cm3": 3.5e+19, "distance_to_the_next_conduction_band_of_its_spin_eV": 0.05, "hole_mass_mₑ": 0.47, "hole_masses_by_direction_mₑ": {"at 25° from [101]": 0.26, "along b": 0.44, "at 15° from [10−1]": 8.2}, "hole_mass_within_layers_mₑ": 0.32, "hole_density_of_states_mass_mₑ": 1.0, "effective_density_of_valence_states_at_300_K_per_cm3": 2.5e+19, "distance_to_the_next_valence_band_of_its_spin_eV": 0.0}, "structure": {"cell": {"a": 14.979, "b": 3.37, "c": 7.064, "beta": 106.98}, "sites": [["Mn", "4i", 0.3343, 0, 0.6692], ["Ti", "2a", 0, 0, 0], ["S", "4i", 0.1688, 0, 0.1022], ["S", "4i", 0.1716, 0, 0.5635], ["S", "4i", 0.4976, 0, 0.7541]], "relaxed_in": "r²SCAN+rVV10", "starting_structure": "a calculated one from the Alexandria database"}, "ground_state": {"method": "r²SCAN+rVV10", "program": "dft", "energy_above_hull_meV_per_atom": 14, "magnetic_order": "antiferromagnetic"}, "notes_on_the_results": {"notes": ["The gap of these bands, 0.26 eV, is well under HSE06's, 0.82, but HSE06 can overstate the gaps of such compounds, so either may be the nearer.", "The real crystal may be a metal, without these band edges.", "The magnetic cell is twice as large as the crystal's primitive cell. That folds the bands, so the next band can be the same one, brought from another wavevector.", "The remaining notes are on the crystal's structure and ground state.", "Calculated moments can open a gap as narrow as this crystal's in one that is really a metal, as r²SCAN's do in TaSe₂, though a real gap may also be wider."]}, "run_times": {"this_property": ["r²SCAN+rVV10 single point with band energies, 6 runs (18 atoms, 120 k-points, spin-polarised): from 25 s (bands at 46 k-points) to 85 s (bands at 320 k-points) on 16 vCPUs (AMD EPYC), summing to 5.7 min.", "BoltzTraP2, band interpolation and Boltzmann transport (18 atoms, 16 bands, 803 irreducible k-points): 41 s on 4 vCPUs (AMD EPYC).", "Together these used 94 vCPU-minutes."]}}